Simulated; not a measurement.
{"formula": "La6In5Sn", "space_group": "Immm", "property": "plasma frequency and Fermi velocity", "method": {"name": "r²SCAN", "program": "The DFT code and BoltzTraP2 26.3.1", "known_error": "In our tests on 28 metals, its plasma frequencies missed the measured ones by 13% in the median and were mostly too high, most of all in the magnets Fe and FeSn, at 1.7 and 2.6 times the measured."}, "notes": ["BoltzTraP2 interpolated the bands from 249 irreducible k-points. The sums over the Fermi surface are at 300 K, without spin–orbit coupling. The plasma frequency is Drude's, unscreened. All electrons are taken to have one mean free path λ, which isn't calculated. Correlations that make electrons heavier are left out."], "structure": {"cell": {"a": 5.6, "b": 7.869, "c": 16.846}, "sites": [["La", "4g", 0, 0.2543, 0], ["La", "8l", 0, 0.2474, 0.3356], ["In", "2b", 0, 0.5, 0.5], ["In", "4i", 0, 0, 0.1661], ["In", "4j", 0.5, 0, 0.3266], ["Sn", "2c", 0.5, 0.5, 0]], "relaxed_in": "r²SCAN", "starting_structure": "a calculated one from the Alexandria database"}, "values": {"plasma_frequency_eV": 2.73, "rms_fermi_velocity_1e5_m_per_s": 4.71, "resistivity_times_mean_free_path_1e-16_ohm_m2": 36.8, "lowest_plasma_frequency_eV": 2.5, "highest_plasma_frequency_eV": 2.98, "resistivity_times_mean_free_path_along_best_axis_1e-16_ohm_m2": 30.3, "resistivity_times_mean_free_path_along_worst_axis_1e-16_ohm_m2": 42.2}, "ground_state": {"method": "r²SCAN", "program": "dft", "energy_above_hull_meV_per_atom": 50, "magnetic_order": "none"}, "notes_on_the_results": {"notes": ["The plasma frequency is 2.98 eV along a, 2.68 along b and 2.50 along c, with a root mean square of 2.73. On their own k-mesh, these sums have 0.40 states per eV and atom at the Fermi level.", "The resistivity times λ is 30.3 × 10⁻¹⁶ Ω m² along a, 40.5 along c and 42.2 along b, with a harmonic mean of 36.8."]}, "run_times": {"this_property": ["r²SCAN single point with band energies, 5 runs (12 atoms, 135 k-points): from 11 s (bands at 42 k-points) to 35 s (bands at 320 k-points) on 16 vCPUs (AMD EPYC), summing to 2.1 min.", "BoltzTraP2, band interpolation and Boltzmann transport, 3 runs (12 atoms, 9 bands): from 2 s (42 irreducible k-points) to 4 s (249 irreducible k-points) on 4 vCPUs (Intel Xeon), summing to 9 s.", "Together these used 34 vCPU-minutes."]}}